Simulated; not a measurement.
{"series": "Substitutes for O, and its vacancy, at the threading screw (c-type) dislocation in ZnO", "what_changes": "the defect", "about": "These values are gathered from the members' own records, and the series may have further members that aren't given here. A pair of members is compared in the methods that have both. The methods disagree on it if two put it in opposite orders, each by more than any stated margin, and it's otherwise too close to tell if one is within that margin. Signs are counted likewise. A percentage is null where the mean size is within the margin. Agreement between methods doesn't show that they're right.", "quantities": [{"quantity": "the binding energy at the best place found, with the Fermi level at mid-gap unless a note says otherwise, in eV (positive for attraction)", "methods_and_checks": ["Plane-wave PAW DFT, on periodic arrays of dislocations 1 to 4 nm apart. r²SCAN relaxed the structures, and the other methods are single points. This kind of calculation missed its small check against measurements. In Si, r²SCAN binds neutral O 44% and neutral B 90% more strongly than measured, and neutral Au 53% more weakly, though measurements average over sites. A weaker check of sites, mostly against images of nitride alloys, passed with 9 of 10: in eight cases in GaN, AlN and diamond (four from one experiment) r²SCAN puts the solute on the observed side of the core, as its size alone would, and in GaN it picks the dislocation that gathers more Al, but not the one that gathers more Mg. Binding energies in other hosts, and the charge levels, are unchecked."], "members": [{"member": "vacancy", "note": "Its charge is +2 at the core and +2 in the perfect crystal.", "r²SCAN": 2.62, "HSE06": 2.64, "dielectric-dependent r²SCAN hybrid": 2.52}, {"member": "N", "note": "Its charge is +2 at the core and 0 in the perfect crystal.", "r²SCAN": 1.22, "HSE06": 2.12, "dielectric-dependent r²SCAN hybrid": 1.97}, {"member": "F", "note": "Its charge is +1 at the core and +1 in the perfect crystal.", "r²SCAN": 0.99, "HSE06": 0.97, "dielectric-dependent r²SCAN hybrid": 0.98}, {"member": "P", "note": "Its charge is +3 at the core and +5 in the perfect crystal. The guest has left its site and is bonded to three or more O, as when it changes places with a neighbour, both at the core and in the perfect crystal. Its record lists doubts.", "r²SCAN": 6.1, "HSE06": 5.92, "dielectric-dependent r²SCAN hybrid": 6.17}, {"member": "S", "note": "Its charge is +2 at the core and 0 in the perfect crystal.", "r²SCAN": 0.96, "HSE06": 1.62, "dielectric-dependent r²SCAN hybrid": 1.47}, {"member": "As", "note": "Its charge is +3 at the core and +3 in the perfect crystal. The guest has left its site and is bonded to three or more O, as when it changes places with a neighbour, but only in the perfect crystal. Its record lists doubts.", "r²SCAN": 5.22, "HSE06": 5.48, "dielectric-dependent r²SCAN hybrid": 5.76}, {"member": "Se", "note": "Its charge is +2 at the core and 0 in the perfect crystal. Its record lists doubts.", "r²SCAN": 1.57, "HSE06": 2.25, "dielectric-dependent r²SCAN hybrid": 2.15}, {"member": "Sb", "note": "Its charge is +3 at the core and +5 in the perfect crystal. The guest has left its site and is bonded to three or more O, as when it changes places with a neighbour, both at the core and in the perfect crystal. Its record lists doubts.", "r²SCAN": 5.21, "HSE06": 5.06, "dielectric-dependent r²SCAN hybrid": 5.19}, {"member": "Te", "note": "Its charge is +2 at the core and 0 in the perfect crystal.", "r²SCAN": 3.4, "HSE06": 4.05, "dielectric-dependent r²SCAN hybrid": 3.99}], "agreement": {"margin": 0.03, "all methods": {"on_each_member's_sign": {"agree": 9, "disagree": 0}, "on_each_pair's_order": {"agree": 34, "disagree": 0, "too_close_to_tell": 2}}, "HSE06 against r²SCAN": {"on_each_member's_sign": {"agree": 9, "disagree": 0}, "on_each_pair's_order": {"agree": 34, "disagree": 0, "too_close_to_tell": 2}, "mean_difference": 0.313, "mean_absolute_difference_as_percent_of_the_mean_size": 12.9, "mean_absolute_difference_in_changes_between_members_as_percent_of_their_mean_size": 20.4}, "dielectric-dependent r²SCAN hybrid against r²SCAN": {"on_each_member's_sign": {"agree": 9, "disagree": 0}, "on_each_pair's_order": {"agree": 34, "disagree": 0, "too_close_to_tell": 2}, "mean_difference": 0.323, "mean_absolute_difference_as_percent_of_the_mean_size": 11.6, "mean_absolute_difference_in_changes_between_members_as_percent_of_their_mean_size": 16.0}}}]}